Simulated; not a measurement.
{"formula": "NaScNb(PO4)3", "space_group": "R3c", "property": "relaxed structure and formation energy", "method": {"name": "r²SCAN", "program": "dft", "known_error": "On oxides and halides in our tests, it missed measured formation enthalpies by 0.07 eV per atom and volumes by 1% on average. Its competing phases and elements may have used any of our builds. Put on one zero, their energies agreed within 0.13 meV per atom in nine of ten, but about one magnetic run in fifty ended in another state."}, "notes": ["The hull is built from a list of measured and predicted phases of these elements, in the same method. Most of those were relaxed by a learned potential and then loosely by DFT, which in a few left the potential's cell as it was.", "In our tests the cohesive energies of 22 transition metals missed by 0.4 eV per atom on average, and a compound carries its elements' errors in proportion.", "A label such as O1 counts that element's sites, in the structure's order.", "Our list of phases has no other structure of this formula, so none was compared.", "The relaxed crystal is itself among the listed phases, one from the Materials Project.", "In a wide-gap oxide of Ti, V, Nb, Ta, Mo or W, the gap in r²SCAN is typically 0 to 15% below the measured edge of absorption, by our tests."], "values": {"formation_energy_eV_per_atom": -2.776, "energy_above_hull_meV_per_atom": 7, "cohesive_energy_eV_per_atom": 5.87, "band_gap_eV": 3.08, "gap_is_direct": true, "least_direct_gap_eV": 3.08, "density_g_per_cm3": 3.02, "volume_Å3_per_atom": 13.61, "magnetic_order": "none", "dimensions_of_bonding": 3, "is_polar": true, "nearest_neighbours_Å": {"P–O": 1.5, "Nb–O": 1.96, "Sc–O": 2.02, "Na–O": 2.45}, "neighbours": {"Na": "6 O (3 at 2.45 and 3 at 2.52 Å)", "Sc": "6 O (3 at 2.02 and 3 at 2.09 Å) [ScO₆ octahedron, angles 86 to 93°]", "Nb": "6 O (3 at 1.96 and 3 at 2.01 Å) [NbO₆ octahedron, angles 83 to 94°]", "P": "4 O at 1.50 to 1.58 Å", "O1": "1 P at 1.50 Å and 1 Sc at 2.02 Å (P–O–Sc 157°)", "O2": "1 P at 1.56 Å, 1 Nb at 2.01 Å (P–O–Nb 141°) and 1 Na at 2.52 Å", "O3": "1 P at 1.51 Å, 1 Sc at 2.09 Å (P–O–Sc 145°) and 1 Na at 2.45 Å", "O4": "1 P at 1.58 Å and 1 Nb at 1.96 Å (P–O–Nb 158°)"}, "shortest_distances_of_other_pairs_Å": {"Na–Sc": 3.1, "Na–Nb": 3.28}, "lowest_mixture_of_other_formulas": [{"formula": "NaScP2O7", "space_group": "P2_1/c", "share_of_atoms": 0.611, "formation_energy_eV_per_atom": -2.84, "structure_is_from": "the Materials Project"}, {"formula": "NbO(PO4)", "space_group": "P2_1/c", "share_of_atoms": 0.389, "formation_energy_eV_per_atom": -2.694, "structure_is_from": "the Materials Project"}], "energy_above_that_mixture_meV_per_atom": 7}, "structure": {"cell": {"a": 8.752, "c": 22.161}, "sites": [["Na", "6a", 0, 0, 0.0014], ["Sc", "6a", 0, 0, 0.1411], ["Nb", "6a", 0, 0, 0.3532], ["P", "18b", -0.0045, 0.2878, 0.2462], ["O", "18b", 0.0035, 0.1948, 0.1907], ["O", "18b", 0.034, 0.1903, 0.9114], ["O", "18b", 0.1522, 0.4716, 0.25], ["O", "18b", 0.1586, 0.4704, 0.9705]], "relaxed_in": "r²SCAN", "before_relaxation": {"source": "a calculated one from the Materials Project", "space_group": "R3c", "cell": {"a": 8.807, "c": 23.035}, "sites": [["Na", "6a", 0, 0, 0], ["Sc", "6a", 0, 0, 0.1443], ["Nb", "6a", 0, 0, 0.3512], ["P", "18b", 0.002, 0.29, 0.2462], ["O", "18b", 0.0262, 0.2055, 0.1927], ["O", "18b", 0.029, 0.1931, 0.9063], ["O", "18b", 0.1582, 0.4723, 0.2544], ["O", "18b", 0.1628, 0.4658, 0.9683]]}}, "notes_on_the_results": {"notes": ["DFT reaches this structure both by itself and after a learned potential has taken the relaxation's first steps. No distortion of lower symmetry was looked for, except any that an order of spins or orbitals brings, so the crystal may be unstable against one.", "Through its 6 O, Na shares faces with 1 Sc and 1 Nb, and corners with 6 P. Through its 6 O, Sc shares a face with 1 Na, and corners with 6 P. Through its 6 O, Nb shares a face with 1 Na, and corners with 6 P. Through its 4 O, P shares corners with 2 Na, 2 Sc and 2 Nb.", "The formation energy is relative to bcc Na, hcp Sc (ferromagnetic in r²SCAN, unlike the real metal; the moments lower that metal by about 40 meV per Sc atom), bcc Nb, black P (measured enthalpies usually start from red P or else from white P, which lies higher) and O₂ molecules.", "No moments survive from a start with parallel spins.", "The band gap is direct, at Γ."]}, "run_times": {"relaxation_and_ground_state": ["The learned potential PET-MAD, first guess at the structure, which DFT may not use (36 atoms): 26 s on 4 vCPUs (AMD EPYC).", "r²SCAN single point, 2 runs (36 atoms, 25 k-points, spin-polarised): 48 s each on 4 vCPUs (Intel Xeon).", "r²SCAN single point (36 atoms, 108 k-points): 18 s on 16 vCPUs (Intel Xeon).", "r²SCAN relaxation, 2 runs (36 atoms): 13 s (25 k-points, 6 steps) and 19 s (16 k-points, 7 steps) on 16 vCPUs (Intel Xeon).", "r²SCAN single point with band energies, 2 runs (36 atoms, 25 k-points): 16 s (bands at 19 k-points) and 20 s (bands at 35 k-points) on 16 vCPUs (Intel Xeon).", "Together these used 31 vCPU-minutes."]}}